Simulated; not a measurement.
{"formula": "Sr2Ca4Sb3F2", "space_group": "I4/mmm", "property": "optical response and colour of a metal", "method": {"name": "r²SCAN+rVV10", "program": "dft", "known_error": "In our tests on 21 metals, its reflectance near 633 nm missed the measured one by 4 percentage points in the median, but by 19 to 28 in copper, TiN and AuAl₂, and in an earlier test by 38 in VN."}, "notes": ["The spectrum is that of independent particles, without local fields or spin–orbit coupling. The free electrons' damping isn't calculated, but taken as 0.1 eV. The transitions between bands are smeared by 0.1 eV, and their lifetimes, which would smooth peaks and dips, are left out.", "A reflectance is a flat surface's at normal incidence, and the colour is that of its mirror reflection in daylight. They and ε are means over polarisations. The film is free-standing and has that mean ε, and the sunlight is AM1.5G. The sphere is far smaller than the wavelength, and a value for a range is a mean over photon energy. The dip is the lowest clear local minimum from 390 to 750 nm, and its place is only rough.", "The lowest plasmon is taken as the first energy at which ε₁ rises through zero with an ε₂ under 2, or under 5 if that zero is sharp. The strongest peak of energy loss can lie far higher."], "structure": {"cell": {"a": 4.806, "c": 25.475}, "sites": [["Sr", "4e", 0, 0, 0.3017], ["Ca", "8g", 0, 0.5, 0.0794], ["Sb", "2a", 0, 0, 0], ["Sb", "4e", 0, 0, 0.1691], ["F", "4e", 0, 0, 0.4058]], "relaxed_in": "r²SCAN+rVV10", "starting_structure": "a calculated one from the Alexandria database"}, "values": {"unscreened_plasma_energy_of_free_electrons_eV": 1.82, "least_unscreened_plasma_energy_over_polarisations_eV": 0.73, "polarisation_of_plasmon_and_onset": "across c", "lowest_plasmon_eV": 0.83, "interband_onset_eV": null, "width_of_clear_window_above_plasmon_eV": 0.0, "reflectance_percent": {"450 nm": 33, "550 nm": 26, "633 nm": 20, "650 nm": 19}, "permittivity_at_633_nm": {"ε1": 6.5, "ε2": 1.2}, "dip_in_reflectance": {"wavelength_nm": 420, "reflectance_percent": 30}, "interband_ε2": {"0.5 eV": 8.0, "0.75 eV": 3.1, "1 eV": 3.4, "1.25 eV": 3.7, "1.5 eV": 2.3, "2 eV": 1.0, "3 eV": 6.1, "5 eV": 7.8}, "colour_CIELAB": {"L*": 58, "a*": -5, "b*": -10, "C*": 11}, "sunlight_absorbed_by_an_opaque_piece_percent": 74, "daylight_through_a_10_nm_film_percent": 71, "width_of_hyperbolic_range_eV": 0.08, "absorption_of_a_small_sphere_in_water_um2_per_um3": {"400 to 700 nm": 5.9, "700 to 1350 nm": 6.1}, "mean_interband_ε2_from_800_to_2500_nm": 3.9}, "ground_state": {"method": "r²SCAN+rVV10", "program": "dft", "energy_above_hull_meV_per_atom": 57, "magnetic_order": "none"}, "notes_on_the_results": {"notes": ["The free electrons' plasma energy is 1.82 eV (2.2 across c and 0.7 along c). The plasmon is given for light polarised across c, where the crystal conducts best. With the transitions between bands, the lowest plasmon lies at 0.83 eV, where that polarisation's ε₁ rises through zero and ε₂, with the free electrons' part, is 2.2. With such a loss a zero counts only if its width is under a fifth of its energy, and this one's width is 0.12 eV, which depends on the assumed damping. By axis, the lowest plasmons are: 0.83 eV across c and none under 8 eV (a zero at 0.26 eV is too damped) along c.", "Up to 8 eV, the mean ε₂ of the transitions between bands has local peaks of 4.3 at 1.2 eV, 8.1 at 2.8 eV, 9.2 at 3.4 eV and 9.0 at 4.6 eV. For light polarised across c, the ε₂ of the transitions between bands is already over 1 at 0.3 eV, the lowest energy that is looked at, so no onset is given. But it falls under 1 higher up. Counting only energies below 5 eV, it stays there longest from 1.71 eV, and that stretch ends at 2.25 eV. It is over 1 at the plasmon, so no clear window, in which it would stay under 1, opens there.", "At 633 nm, depending on the polarisation, it reflects 18% across c and 23% along c, a contrast of 6 points by the unrounded values.", "Between 0.5 and 5 eV, a small sphere of it in water absorbs with its most prominent peak at 0.76 eV, where its cross-section for each volume is 21 μm² per μm³ and ε is −3.0 + 2.7i for the polarisation that absorbs most. By 5 eV that cross-section has risen further, to 55. The sphere's plasmon needs ε₁ near −3.5 and a small ε₂.", "From 0.63 eV to 0.71 eV the crystal is hyperbolic: ε₁ is negative for one polarisation and positive for another, and in both larger in size than ε₂. The loss matters least at 0.66 eV, where ε is −7.8 + 6.5i across c and 8.5 + 7.0i along c. Its lower end is set by the negative ε₁, and just beyond it ε is −8.9 + 9.1i across c. Its upper end is set by the positive ε₁, and just beyond it ε is 6.6 + 6.6i along c."]}, "run_times": {"this_property": ["r²SCAN+rVV10 single point with independent-particle optics (11 atoms, 243 k-points, 172 bands, k·p interpolation between the k-points): 71 s on 4 vCPUs (AMD EPYC)."]}}